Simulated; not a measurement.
{"formula": "Ba2CuSbO6", "space_group": "I4/mmm", "property": "Mössbauer parameters", "of": {"nucleus": "121Sb"}, "method": {"name": "r²SCAN", "program": "dft", "known_error": "In our tests its isomer shifts missed 16 measured ones by 0.5 mm/s on average, and its quadrupole couplings missed 83 measured ones of various elements, three of them Sb's, by 10% in the median."}, "notes": ["The parameters are for atoms at rest. Velocities are for the γ ray of 37.13 keV. The coupling is eQVzz, for the ground level's tabulated quadrupole moment Q of −543 mb (Stone, IAEA, INDC(NDS)-0833, 2021).", "The isomer shift is against InSb, from the density at the nucleus by a straight line that is fitted to the measured shifts of 16 sites. In our tests that line put InSb itself at +0.47 mm/s, and not at zero. How well it ranks similar crystals hasn't been tested.", "Spin–orbit coupling is left out, which can move the gradients at and beside Sb. In our tests it moved some heavy elements' by next to nothing, and Bi's in Bi₂Se₃ by over half."], "caution": "The crystal's structure or ground state is in some doubt; see the notes after the results.", "values": {"sites": {"Sb": {"isomer_shift_mm_per_s": 7.27, "quadrupole_coupling_mm_per_s": 9.51, "Vzz_1e21_V_per_m2": -21.7, "asymmetry": 0, "Vzz_axis": "along c (towards a neighbouring O)"}}}, "structure": {"cell": {"a": 5.537, "c": 8.876}, "sites": [["Ba", "4d", 0, 0.5, 0.25], ["Cu", "2a", 0, 0, 0], ["Sb", "2b", 0, 0, 0.5], ["O", "4e", 0, 0, 0.2834], ["O", "8h", 0.2403, 0.2403, 0]], "relaxed_in": "r²SCAN", "starting_structure": "a calculated one from the Alexandria database"}, "ground_state": {"method": "r²SCAN", "program": "dft", "energy_above_hull_meV_per_atom": 51, "magnetic_order": "none"}, "notes_on_the_results": {"notes": ["By Löwdin's projections, Sb's valence shell holds 0.95 s and 1.79 p electrons, of which the p orbital along the axis of Vzz holds 0.61 electrons, and the two across it 0.59 each on average. These counts move charge from anions to cations, so they compare only between sites with like neighbours, and to about 0.03 electron. In our tests an imbalance of under 0.2 electron followed the gradient poorly. In a few test crystals an s electron was worth about −19 mm/s of shift, and a p electron +1.", "The remaining notes are on the crystal's structure and ground state.", "The crystal's relaxation began in space group C2/m with 10 atoms in the primitive cell, and ended within 0.03 Å of the higher symmetry of space group I4/mmm.", "The ground state's bands, in r²SCAN, touch or overlap only slightly, and that functional can close a real gap."]}, "run_times": {"this_property": ["r²SCAN single point with electric field gradients, 2 runs (10 atoms): 18 s (1,440 k-points) and 38 s (3,150 k-points) on 16 vCPUs (AMD EPYC).", "r²SCAN single point (10 atoms, 675 k-points): 13 s on 16 vCPUs (AMD EPYC).", "Together these used 18 vCPU-minutes."]}}